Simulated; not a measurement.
{"material": "amorphous SiO₂/largely crystalline HfO₂ with an oxide layer of 75% La and 25% P", "family": "dipole layers between amorphous silica and largely crystalline hafnia", "design": {"dopant": "La", "codopant": "P", "share": 25}, "added_cations_1e14_per_cm2": {"La": 5.44, "P": 1.81}, "method": "Learned potentials made this structure. NEP89 quenched the two films, and PET-MAD relaxed them, and then, with every mass set to 25 u, melted the middle of the stack at 5000 K, held it at 3200 K for 4.5 ps, cooled it to 1400 K in 9 ps and then to 100 K, and relaxed it. r²SCAN at 500 eV (PAW, Γ point, dipole correction) then relaxed it for up to 12 steps, towards 0.12 eV/Å. Atoms tagged 0 stayed where the potentials put them, and those tagged 2 moved as one body. The undoped stacks' and crystalline oxides' values were calculated beforehand in the DFT code, with the same PAW files. A threshold shift is the vacuum step of a blank, which is the same stack with a layer of HfO₂, less this stack's. In trials with P alone, no chain of bonds joined the silica to the hafnia in 3 of 16 cells. The shift of such a cell is that of two separate faces with the oxide between them, and not of a bonded gate stack.", "check_against_measurements": "This method missed its check: for six elements, differences between mean shifts were 0.32 V off, where 0.25 was allowed and predicting no change gives 0.44. That supports a large change's direction, and not its size. The other quantities are unchecked. No measured shift was compared for P.", "limits": "There is no silicon channel, gate metal or fixed charge, and the layer was put at the interface by hand. The potentials have no explicit long-range electrostatics. PET-MAD's energies favour large dipoles more than r²SCAN's do, so it probably exaggerates differences between layers. The slab's free faces can set its gap. The melt's height is fixed by an assumed volume for each oxide, which the added thickness mostly repeats.", "note": "This is one small glass. Its step scatters from glass to glass by 0.6 to 1.2 V, depending on the layer, so only the mean of many is a prediction. A state's shares are as the DFT code divides it among the atoms, and another division would give other shares.", "zero_of_the_shifts": "The blank only adds HfO₂ to HfO₂, which should shift nothing, yet its vacuum step lies 0.26 ± 0.05 V from that of the stack with no layer, for an unknown cause. So the zero of these shifts is unsure by about that much, and those from the blank were mostly more negative than the measured ones.", "threshold_shift_of_all_cells_V": {"mean": -0.515, "standard_error": 0.074, "cells": 128, "mean_from_the_stack_with_no_layer": -0.25}, "r2SCAN": {"vacuum_step_hafnia_less_silica_eV": -1.676, "slab_gap_eV": 3.895, "highest_filled_state_shares": {"Si": 0.01, "O": 0.96, "Hf": 0.01, "La": 0.02, "P": 0.01}, "lowest_empty_state_shares": {"Si": 0.0, "O": 0.4, "Hf": 0.59, "La": 0.01, "P": 0.0}, "threshold_shift_V": -0.416, "largest_force_left_eV_per_angstrom": 0.089, "dopants": {"La": {"effective_coordination_number": 5.63, "oxygen_bond_angstrom": 2.439, "share_of_its_oxygens_on_Si": 0.26, "share_of_its_oxygens_on_Hf": 0.56}, "P": {"effective_coordination_number": 3.95, "oxygen_bond_angstrom": 1.543, "share_of_its_oxygens_on_Si": 0.25, "share_of_its_oxygens_on_Hf": 0.0}}, "Si_O_Si_bridges": 44, "oxygens_on_one_Si": 8, "O_O_bonds": 0}, "structure_from_the_learned_potentials": {"cell_angstrom": [10.5, 10.5, 30.0], "elements": "Si O Si Si Si O O O O Si O O Si O O O O O Si O O Si O O Si Si O Si O Si O O O O Si O O Si O Si O O O Si Si O Si Si Si O Si O O O Si O O O O O O O O Si O O O O O Si O O O Hf Hf Hf Hf Hf Hf O Hf O Hf O O O O O Hf Hf O O O O Hf O O O Hf O O O O O Hf O O O O Hf Hf Hf Hf O O O O O O O O Hf O Hf O O O Hf O O O O Hf O O O O Hf O Hf O O Hf O O La P O O P O La O O O O O La La O O La O O O La", "tags": "1111011000111011111000110010011000100100011110010011110001100100001101111212212111112121222112222111121212112122121122111121122111221122222212221111111111111111111111", "positions_angstrom": [[7.732, 8.176, 12.157], [6.568, 9.279, 12.532], [5.617, 6.797, 10.966], [2.575, 7.784, 9.564], [8.864, 7.868, 6.508], [10.122, 2.32, 12.087], [1.922, 7.149, 10.914], [5.533, 2.681, 6.845], [7.373, 4.471, 6.205], [2.384, 2.802, 9.061], [6.289, 4.049, 16.137], [9.054, 3.729, 10.44], [3.437, 3.804, 13.04], [10.433, 10.126, 8.736], [5.107, 10.444, 10.711], [8.786, 1.186, 9.983], [8.422, 8.39, 10.683], [3.225, 1.578, 9.779], [7.782, 7.482, 9.489], [9.747, 3.645, 5.556], [7.304, 3.575, 8.649], [9.928, 2.061, 5.936], [3.47, 4.023, 14.66], [10.47, 0.002, 13.84], [4.35, 5.27, 8.965], [6.373, 3.944, 7.356], [3.123, 9.343, 9.578], [0.784, 9.171, 7.724], [3.167, 4.187, 8.846], [1.756, 6.121, 12.193], [0.671, 4.892, 11.872], [6.188, 0.344, 5.826], [8.029, 0.079, 7.672], [1.421, 7.861, 8.41], [0.862, 3.296, 11.658], [2.064, 2.247, 7.597], [4.922, 0.519, 8.179], [6.275, 2.661, 13.138], [10.311, 8.581, 6.587], [8.949, 4.845, 6.338], [3.718, 6.763, 9.045], [1.256, 6.814, 13.519], [8.875, 8.26, 13.281], [8.515, 4.526, 9.185], [4.054, 0.202, 9.518], [1.906, 10.106, 7.041], [2.13, 1.106, 6.464], [8.764, 2.307, 11.157], [5.07, 1.144, 6.679], [5.334, 5.141, 7.697], [5.006, 9.436, 11.97], [4.557, 7.874, 11.603], [7.367, 2.253, 11.965], [8.126, 5.944, 9.788], [7.746, 10.481, 6.066], [3.649, 1.097, 5.881], [9.071, 6.394, 5.833], [5.178, 5.318, 10.41], [2.142, 2.83, 12.626], [9.815, 1.931, 7.565], [0.899, 1.515, 5.466], [6.243, 1.591, 14.319], [9.45, 4.824, 7.895], [9.256, 0.728, 8.504], [8.181, 7.773, 7.993], [7.981, 8.925, 5.626], [3.172, 5.245, 12.343], [4.767, 3.008, 12.56], [8.751, 1.072, 5.349], [9.383, 9.45, 14.359], [6.185, 7.62, 9.661], [1.17, 3.046, 10.076], [1.825, 1.698, 20.984], [7.09, 9.108, 24.222], [3.729, 8.226, 20.509], [8.84, 6.524, 23.123], [5.337, 1.273, 23.12], [3.631, 2.926, 20.561], [5.337, 6.522, 23.124], [5.318, 7.022, 21.1], [8.96, 0.622, 19.39], [9.252, 6.868, 17.183], [0.313, 3.095, 20.464], [2.398, 2.21, 15.963], [1.836, 10.403, 24.592], [8.894, 10.256, 17.554], [0.092, 5.116, 22.644], [2.013, 9.397, 20.705], [0.089, 9.111, 24.223], [1.837, 6.523, 23.128], [0.085, 10.365, 22.639], [3.45, 6.94, 18.987], [1.764, 6.894, 20.982], [3.586, 10.36, 22.636], [0.089, 3.859, 24.225], [7.089, 2.386, 22.833], [1.836, 2.709, 24.648], [5.721, 0.208, 17.04], [8.745, 6.154, 18.93], [1.154, 4.373, 15.632], [4.914, 4.169, 19.78], [8.84, 7.96, 24.65], [1.474, 9.848, 17.36], [5.337, 10.401, 24.593], [7.028, 8.196, 20.71], [0.089, 7.641, 22.832], [6.765, 4.148, 13.665], [3.553, 1.642, 18.978], [8.836, 10.402, 24.597], [3.076, 8.31, 17.138], [8.839, 1.273, 23.122], [3.589, 9.109, 24.221], [0.116, 8.519, 20.866], [1.838, 7.963, 24.651], [5.499, 9.465, 20.277], [10.268, 4.79, 19.436], [7.09, 10.359, 22.637], [3.587, 7.635, 22.835], [7.095, 7.356, 18.967], [0.061, 7.438, 19.198], [4.136, 10.004, 13.169], [5.271, 0.502, 18.948], [0.088, 2.393, 22.83], [1.898, 0.311, 19.146], [0.09, 9.894, 19.391], [7.089, 7.636, 22.834], [8.835, 5.151, 24.594], [10.247, 8.722, 17.457], [7.503, 4.655, 18.696], [4.831, 7.519, 16.592], [5.338, 2.709, 24.647], [3.584, 5.108, 22.641], [1.596, 5.966, 19.11], [9.001, 2.074, 20.94], [7.086, 5.11, 22.639], [3.587, 2.386, 22.833], [5.336, 5.15, 24.597], [3.587, 3.858, 24.224], [8.84, 2.71, 24.65], [1.835, 1.275, 23.119], [0.198, 1.842, 18.944], [5.338, 7.96, 24.647], [7.088, 3.857, 24.222], [1.838, 5.152, 24.604], [6.857, 6.778, 12.058], [10.18, 6.08, 15.08], [7.32, 4.535, 15.095], [2.083, 4.179, 20.079], [5.279, 1.705, 20.975], [2.505, 3.738, 15.924], [3.338, 9.448, 15.556], [5.621, 9.292, 15.122], [8.798, 6.9, 21.02], [8.018, 10.06, 14.972], [3.603, 9.551, 18.746], [10.206, 8.55, 15.458], [8.616, 3.725, 15.319], [7.583, 1.534, 16.225], [2.13, 0.434, 14.383], [3.16, 4.406, 17.145], [1.522, 7.028, 17.209], [5.37, 5.55, 17.783], [8.605, 9.521, 20.628], [7.59, 6.02, 15.09], [7.134, 1.462, 18.928], [6.968, 3.448, 20.536]]}, "structure_after_r2SCAN": {"cell_angstrom": [10.5, 10.5, 30.0], "elements": "Si O Si Si Si O O O O Si O O Si O O O O O Si O O Si O O Si Si O Si O Si O O O O Si O O Si O Si O O O Si Si O Si Si Si O Si O O O Si O O O O O O O O Si O O O O O Si O O O Hf Hf Hf Hf Hf Hf O Hf O Hf O O O O O Hf Hf O O O O Hf O O O Hf O O O O O Hf O O O O Hf Hf Hf Hf O O O O O O O O Hf O Hf O O O Hf O O O O Hf O O O O Hf O Hf O O Hf O O La P O O P O La O O O O O La La O O La O O O La", "tags": "1111011000111011111000110010011000100100011110010011110001100100001101111212212111112121222112222111121212112122121122111121122111221122222212221111111111111111111111", "positions_angstrom": [[7.813, 8.152, 12.14], [6.658, 9.274, 12.495], [5.656, 6.793, 10.968], [2.581, 7.787, 9.556], [8.864, 7.868, 6.508], [10.148, 2.339, 12.102], [1.946, 7.14, 10.908], [5.533, 2.681, 6.845], [7.373, 4.471, 6.205], [2.384, 2.802, 9.061], [6.51, 4.021, 16.106], [9.079, 3.73, 10.433], [3.502, 3.794, 13.023], [10.433, 10.126, 8.736], [5.15, 10.432, 10.682], [8.817, 1.19, 9.985], [8.485, 8.37, 10.664], [3.23, 1.576, 9.782], [7.804, 7.475, 9.487], [9.747, 3.645, 5.556], [7.304, 3.575, 8.649], [9.928, 2.061, 5.936], [3.562, 4.074, 14.631], [10.639, -0.062, 13.748], [4.35, 5.27, 8.965], [6.373, 3.944, 7.356], [3.126, 9.346, 9.589], [0.784, 9.171, 7.724], [3.167, 4.187, 8.846], [1.839, 6.109, 12.182], [0.72, 4.892, 11.918], [6.188, 0.344, 5.826], [8.029, 0.079, 7.672], [1.421, 7.861, 8.41], [0.902, 3.294, 11.683], [2.064, 2.247, 7.597], [4.922, 0.519, 8.179], [6.34, 2.635, 13.132], [10.311, 8.581, 6.587], [8.949, 4.845, 6.338], [3.718, 6.763, 9.045], [1.411, 6.811, 13.527], [8.97, 8.232, 13.251], [8.517, 4.52, 9.184], [4.065, 0.201, 9.52], [1.906, 10.106, 7.041], [2.13, 1.106, 6.464], [8.802, 2.31, 11.156], [5.07, 1.144, 6.679], [5.334, 5.141, 7.697], [5.09, 9.433, 11.946], [4.608, 7.876, 11.618], [7.399, 2.226, 11.942], [8.124, 5.935, 9.786], [7.746, 10.481, 6.066], [3.649, 1.097, 5.881], [9.071, 6.394, 5.833], [5.203, 5.326, 10.396], [2.193, 2.83, 12.637], [9.815, 1.931, 7.565], [0.899, 1.515, 5.466], [6.356, 1.574, 14.322], [9.45, 4.824, 7.895], [9.256, 0.728, 8.504], [8.181, 7.773, 7.993], [7.981, 8.925, 5.626], [3.244, 5.217, 12.285], [4.826, 2.978, 12.57], [8.751, 1.072, 5.349], [9.548, 9.413, 14.3], [6.212, 7.633, 9.67], [1.188, 3.053, 10.095], [2.091, 1.661, 20.945], [7.36, 9.087, 24.184], [3.995, 8.186, 20.46], [9.11, 6.503, 23.085], [5.607, 1.251, 23.083], [3.891, 2.885, 20.513], [5.607, 6.5, 23.086], [5.585, 6.992, 21.064], [9.228, 0.588, 19.348], [9.496, 6.82, 17.152], [0.585, 3.052, 20.401], [2.631, 2.179, 15.924], [2.106, 10.382, 24.554], [9.175, 10.246, 17.511], [0.362, 5.094, 22.606], [2.289, 9.352, 20.67], [0.359, 9.089, 24.185], [2.107, 6.501, 23.09], [0.355, 10.343, 22.601], [3.7, 6.903, 18.95], [2.019, 6.85, 20.944], [3.856, 10.338, 22.599], [0.359, 3.837, 24.187], [7.359, 2.364, 22.795], [2.106, 2.688, 24.61], [5.968, 0.171, 17.016], [9.008, 6.118, 18.904], [1.287, 4.295, 15.711], [5.177, 4.125, 19.739], [9.11, 7.938, 24.612], [1.718, 9.788, 17.343], [5.607, 10.379, 24.556], [7.296, 8.16, 20.674], [0.359, 7.62, 22.795], [6.849, 4.13, 13.626], [3.816, 1.601, 18.938], [9.106, 10.38, 24.56], [3.322, 8.265, 17.104], [9.109, 1.252, 23.085], [3.859, 9.087, 24.183], [0.386, 8.479, 20.819], [2.108, 7.941, 24.614], [5.776, 9.43, 20.235], [10.533, 4.756, 19.404], [7.36, 10.337, 22.599], [3.857, 7.613, 22.798], [7.37, 7.338, 18.928], [0.319, 7.412, 19.15], [4.256, 10.036, 13.148], [5.531, 0.464, 18.909], [0.358, 2.371, 22.792], [2.165, 0.268, 19.106], [0.356, 9.877, 19.388], [7.359, 7.614, 22.796], [9.105, 5.129, 24.557], [10.489, 8.686, 17.401], [7.758, 4.635, 18.66], [5.081, 7.499, 16.558], [5.608, 2.687, 24.609], [3.854, 5.086, 22.603], [1.851, 5.923, 19.062], [9.278, 2.026, 20.908], [7.356, 5.088, 22.601], [3.857, 2.364, 22.796], [5.606, 5.129, 24.559], [3.857, 3.836, 24.187], [9.11, 2.688, 24.612], [2.105, 1.253, 23.081], [0.465, 1.812, 18.887], [5.608, 7.938, 24.61], [7.358, 3.835, 24.185], [2.108, 5.13, 24.566], [6.91, 6.771, 12.05], [10.359, 6.018, 15.056], [7.496, 4.488, 15.015], [2.348, 4.137, 20.04], [5.542, 1.68, 20.944], [2.674, 3.71, 15.927], [3.542, 9.406, 15.527], [5.81, 9.288, 15.071], [9.069, 6.869, 20.986], [8.209, 10.065, 14.931], [3.87, 9.516, 18.712], [10.361, 8.522, 15.415], [8.781, 3.648, 15.178], [7.808, 1.527, 16.182], [2.294, 0.378, 14.349], [3.364, 4.375, 17.13], [1.765, 6.984, 17.169], [5.612, 5.515, 17.744], [8.855, 9.491, 20.579], [7.807, 5.963, 15.015], [7.394, 1.432, 18.892], [7.236, 3.39, 20.485]]}, "run_times": ["melt and quench of 2 cells with the learned potential PET-MAD, 64 runs (166 atoms): 2,518 to 6,995 s each on 4 vCPUs (AMD EPYC, Intel Xeon).", "r²SCAN relaxation, 128 runs (166 atoms): 120 to 967 s each on 16 vCPUs (AMD EPYC, Intel Xeon).", "HSE06 single point, 4 runs (166 atoms): 465 to 1,938 s each on 16 vCPUs (AMD EPYC, Intel Xeon)."]}